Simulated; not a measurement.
{"material": "amorphous SiO₂/largely crystalline HfO₂ with an oxide layer of Pr, at 3.6×10¹⁴ cations/cm²", "family": "thinner and thicker dipole layers between amorphous silica and largely crystalline hafnia", "design": {"dopant": "Pr", "codopant": null, "share": 50, "cations": 4}, "added_cations_1e14_per_cm2": {"Pr": 3.63}, "method": "Learned potentials made this structure. NEP89 quenched the two films, and PET-MAD relaxed them, and then, with every mass set to 25 u, melted the middle of the stack at 5000 K, held it at 3200 K for 4.5 ps, cooled it to 1400 K in 9 ps and then to 100 K, and relaxed it. r²SCAN in our DFT code at 500 eV (PAW, Γ point, dipole correction) then relaxed it for up to 12 steps, towards 0.12 eV/Å. Atoms tagged 0 stayed where the potentials put them, and those tagged 2 moved as one body. The undoped stacks' and crystalline oxides' values were calculated beforehand in our DFT code, with the same PAW files. A threshold shift is the vacuum step of a blank, which is the same stack with a layer of HfO₂, less this stack's. The learned potential is poor for open 4f shells, so it melted La in place of Pr, and only the DFT relaxation tells the two apart. There Pr is trivalent, with its 4f electrons held in the core, so their levels are left out of the gap. The blank's layer has as many cations as this one. What HSE06 adds to the blank is taken from a blank with eight. No cell was tested for whether bonds still join the silica to the hafnia.", "check_against_measurements": "At this dose the method failed its check. With La, Al and Y, mean shifts from the blank were 0.165 V off, where predicting no shift gives 0.166, though the three came out in the measured order. From the stack with no layer, which wasn't the check's zero, they were 0.05 V off. The measured values were interpolated or scaled from other doses, and the other elements and quantities are unchecked at this one. No measured shift was compared for Pr.", "limits": "There is no silicon channel, gate metal or fixed charge, and the layer was put at the interface by hand. The potentials have no explicit long-range electrostatics. PET-MAD's energies favour large dipoles more than r²SCAN's do, so it probably exaggerates differences between layers. The slab's free faces can set its gap. The melt's height is fixed by an assumed volume for each oxide, which the added thickness mostly repeats.", "note": "This is one small glass. Its step scatters from glass to glass by 0.6 to 1.2 V, depending on the layer, so only the mean of many is a prediction. A state's shares are as our DFT code divides it among the atoms, and another division would give other shares.", "caution": "Some of these results are doubtful; see the notes after them.", "zero_of_the_shifts": "The blank only adds HfO₂ to HfO₂, which should shift nothing, yet its vacuum step lies 0.21 ± 0.05 V from that of the stack with no layer, for an unknown cause. So the zero of these shifts is unsure by about that much, and those from the blank were mostly more negative than the measured ones.", "threshold_shift_of_all_cells_V": {"mean": -0.309, "standard_error": 0.072, "cells": 127, "mean_from_the_stack_with_no_layer": -0.095}, "r2SCAN": {"vacuum_step_hafnia_less_silica_eV": -1.441, "slab_gap_eV": 3.985, "highest_filled_state_shares": {"O": 0.94, "Si": 0.03, "Hf": 0.01, "Pr": 0.02}, "lowest_empty_state_shares": {"O": 0.39, "Si": 0.0, "Hf": 0.61, "Pr": 0.0}, "threshold_shift_V": -0.022, "largest_force_left_eV_per_angstrom": 0.35, "dopants": {"Pr": {"effective_coordination_number": 4.68, "oxygen_bond_angstrom": 2.33, "share_of_its_oxygens_on_Si": 0.59, "share_of_its_oxygens_on_Hf": 0.65}}, "Si_O_Si_bridges": 40, "oxygens_on_one_Si": 16, "O_O_bonds": 0}, "structure_from_the_learned_potentials": {"cell_angstrom": [10.5, 10.5, 28.0], "elements": "O Si O Si O O Si Si O Si O Si O O O O Si O O O O Si Si O O O Si O O O O O Si O O O O Si O O O O Si O O Si Si Si O O O Si O O Si O O O O O O Si Si O O O O O Si Si Si Si O O O O O Hf O Hf O Hf O O O O Hf O O O Hf O O O Hf Hf O O O O O Hf O O O Hf O O O O O Hf Hf Hf Hf Hf Hf O O Hf O O O O Hf Hf O Hf O O Hf O Hf O O O O Hf Hf Hf O O O O O O O O Pr Pr O Pr Pr O", "tags": "1100011110000011101010000110011010101000100101000000110010011111111111001212111211112212122112111112212212221221121221222122121222221111221212111111111111", "positions_angstrom": [[0.306, 1.553, 11.973], [6.681, 2.414, 11.204], [5.775, 4.204, 5.53], [0.482, 7.724, 6.174], [7.397, 4.171, 7.54], [2.864, 3.872, 10.01], [5.442, 10.213, 10.756], [2.845, 1.169, 15.764], [5.823, 3.562, 11.838], [7.151, 4.893, 6.093], [1.87, 5.605, 8.409], [2.647, 4.184, 8.419], [4.549, 8.046, 6.432], [10.038, 4.964, 7.405], [6.91, 2.545, 9.602], [7.523, 5.219, 9.974], [6.497, 6.458, 9.75], [0.224, 9.252, 5.629], [7.553, 7.704, 9.752], [6.677, 8.81, 7.544], [5.635, 1.141, 11.481], [1.114, 0.074, 6.082], [10.056, 5.0, 5.774], [2.691, 8.866, 8.335], [0.391, 0.531, 7.45], [0.509, 9.707, 13.17], [3.917, 7.569, 14.988], [0.072, 7.45, 7.749], [1.223, 1.496, 5.301], [10.151, 5.99, 9.891], [8.134, 1.985, 11.845], [8.544, 4.627, 5.269], [2.716, 9.218, 9.928], [0.797, 4.043, 5.293], [9.726, 4.862, 14.552], [3.434, 2.932, 5.585], [6.732, 10.143, 9.78], [5.918, 7.465, 7.063], [4.088, 4.281, 7.684], [10.306, 6.548, 5.291], [7.048, 7.362, 12.963], [8.363, 1.619, 7.635], [0.286, 5.98, 8.43], [4.436, 7.205, 13.44], [2.669, 10.062, 6.135], [9.988, 5.835, 13.251], [9.507, 0.617, 8.257], [7.537, 9.067, 8.89], [5.611, 6.534, 8.355], [2.092, 7.518, 6.122], [8.942, 9.605, 8.362], [4.738, 3.371, 6.488], [4.268, 6.345, 16.116], [9.692, 1.148, 9.753], [7.131, 2.637, 8.025], [1.788, 3.089, 7.547], [8.909, 5.635, 12.109], [5.706, 2.26, 7.258], [6.842, 6.506, 6.126], [0.174, 5.028, 17.118], [4.034, 10.211, 9.995], [9.571, 2.05, 11.067], [5.626, 7.572, 12.342], [5.44, 6.587, 11.008], [10.009, 7.236, 14.144], [2.89, 7.869, 10.757], [5.445, 9.096, 11.893], [1.419, 10.004, 10.552], [1.238, 0.16, 12.075], [9.008, 5.077, 10.604], [1.808, 2.898, 5.91], [3.081, 8.616, 6.769], [9.154, 7.917, 18.662], [2.098, 9.079, 22.727], [4.004, 0.71, 16.884], [5.598, 9.077, 22.722], [4.218, 8.31, 18.223], [0.143, 6.55, 18.52], [8.997, 9.136, 15.48], [3.849, 2.68, 22.289], [2.282, 7.626, 14.881], [3.62, 1.703, 18.676], [5.675, 5.712, 18.991], [6.673, 3.129, 17.807], [3.851, 4.149, 20.898], [7.35, 4.148, 20.907], [4.292, 4.151, 15.214], [2.107, 6.636, 22.671], [0.565, 7.516, 16.752], [0.348, 4.152, 20.91], [7.347, 2.675, 22.293], [0.143, 10.26, 17.029], [3.84, 3.63, 17.525], [9.097, 6.635, 22.678], [4.014, 6.422, 18.255], [0.413, 1.186, 18.472], [3.721, 4.534, 13.375], [7.906, 5.883, 16.77], [2.131, 5.705, 18.809], [2.102, 3.828, 22.718], [7.352, 1.423, 20.707], [5.37, 9.658, 17.308], [3.856, 6.677, 20.712], [0.34, 1.426, 20.712], [2.144, 10.375, 15.206], [5.601, 5.266, 21.195], [0.346, 9.398, 20.913], [7.351, 6.676, 20.716], [1.732, 1.965, 16.738], [3.847, 9.397, 20.906], [9.096, 3.826, 22.726], [7.497, 6.582, 18.548], [1.844, 3.908, 17.511], [3.849, 7.928, 22.299], [0.849, 6.011, 15.397], [0.348, 7.931, 22.306], [9.098, 5.267, 21.202], [2.224, 0.267, 19.059], [5.599, 1.383, 22.659], [7.348, 7.928, 22.303], [3.847, 1.422, 20.707], [9.129, 0.177, 19.12], [7.35, 9.395, 20.908], [5.6, 6.633, 22.672], [0.584, 9.141, 15.074], [0.346, 2.679, 22.297], [6.92, 8.27, 17.46], [5.599, 0.011, 21.189], [0.35, 6.678, 20.721], [9.096, 9.079, 22.731], [2.096, 0.015, 21.195], [5.596, 3.825, 22.719], [8.808, 9.495, 17.429], [3.622, 2.222, 14.818], [9.087, 5.409, 19.136], [7.23, 0.294, 17.108], [2.096, 1.387, 22.663], [9.096, 0.015, 21.196], [7.484, 1.655, 18.606], [2.101, 5.268, 21.196], [4.873, 8.792, 15.49], [9.094, 1.384, 22.67], [1.852, 2.766, 19.123], [5.472, 0.487, 19.018], [2.694, 0.637, 12.508], [2.273, 4.697, 15.67], [6.206, 4.291, 15.086], [9.658, 3.608, 10.589], [2.867, 5.847, 11.551], [3.676, 2.57, 12.119], [1.048, 5.621, 12.963], [7.543, 7.39, 15.064], [8.13, 3.716, 16.069], [9.342, 2.377, 17.897]]}, "structure_after_r2SCAN": {"cell_angstrom": [10.5, 10.5, 28.0], "elements": "O Si O Si O O Si Si O Si O Si O O O O Si O O O O Si Si O O O Si O O O O O Si O O O O Si O O O O Si O O Si Si Si O O O Si O O Si O O O O O O Si Si O O O O O Si Si Si Si O O O O O Hf O Hf O Hf O O O O Hf O O O Hf O O O Hf Hf O O O O O Hf O O O Hf O O O O O Hf Hf Hf Hf Hf Hf O O Hf O O O O Hf Hf O Hf O O Hf O Hf O O O O Hf Hf Hf O O O O O O O O Pr Pr O Pr Pr O", "tags": "1100011110000011101010000110011010101000100101000000110010011111111111001212111211112212122112111112212212221221121221222122121222221111221212111111111111", "positions_angstrom": [[0.507, 1.773, 11.853], [6.852, 2.396, 11.226], [5.775, 4.204, 5.53], [0.482, 7.724, 6.174], [7.397, 4.171, 7.54], [2.874, 3.895, 9.998], [5.472, 10.284, 10.738], [3.172, 1.956, 15.601], [6.137, 3.59, 11.944], [7.151, 4.893, 6.093], [1.87, 5.605, 8.409], [2.647, 4.184, 8.419], [4.549, 8.046, 6.432], [10.038, 4.964, 7.405], [6.939, 2.565, 9.61], [7.556, 5.246, 9.978], [6.512, 6.472, 9.753], [0.224, 9.252, 5.629], [7.583, 7.696, 9.719], [6.677, 8.81, 7.544], [5.728, 1.198, 11.476], [1.114, 0.074, 6.082], [10.056, 5.0, 5.774], [2.691, 8.866, 8.335], [0.391, 0.531, 7.45], [0.748, 10.009, 13.142], [4.192, 8.187, 14.969], [0.072, 7.45, 7.749], [1.223, 1.496, 5.301], [10.206, 6.002, 9.923], [8.296, 1.908, 11.805], [8.544, 4.627, 5.269], [2.808, 9.371, 9.881], [0.797, 4.043, 5.293], [10.206, 4.834, 14.521], [3.434, 2.932, 5.585], [6.784, 10.155, 9.798], [5.918, 7.465, 7.063], [4.088, 4.281, 7.684], [10.306, 6.548, 5.291], [7.261, 7.588, 12.754], [8.363, 1.619, 7.635], [0.286, 5.98, 8.43], [4.794, 7.378, 13.65], [2.669, 10.062, 6.135], [10.039, 5.861, 13.292], [9.507, 0.617, 8.257], [7.537, 9.067, 8.89], [5.611, 6.534, 8.355], [2.092, 7.518, 6.122], [8.942, 9.605, 8.362], [4.738, 3.371, 6.488], [4.463, 7.086, 16.186], [9.759, 1.122, 9.737], [7.131, 2.637, 8.025], [1.788, 3.089, 7.547], [9.002, 5.459, 12.162], [5.706, 2.26, 7.258], [6.842, 6.506, 6.126], [0.525, 5.801, 16.935], [4.138, 10.341, 9.852], [9.694, 2.088, 10.992], [5.758, 7.657, 12.307], [5.47, 6.644, 11.014], [9.772, 7.243, 14.166], [3.036, 8.101, 10.801], [5.397, 9.166, 11.873], [1.524, 10.183, 10.474], [1.452, 0.392, 11.973], [9.029, 5.076, 10.61], [1.808, 2.898, 5.91], [3.081, 8.616, 6.769], [9.492, 8.681, 18.446], [2.43, 9.872, 22.556], [4.339, 1.485, 16.694], [5.93, 9.87, 22.552], [4.544, 9.16, 18.111], [0.47, 7.3, 18.328], [9.368, 9.724, 15.318], [4.18, 3.472, 22.118], [2.579, 8.322, 14.737], [3.954, 2.484, 18.499], [6.009, 6.51, 18.86], [6.934, 3.877, 17.779], [4.183, 4.942, 20.727], [7.682, 4.941, 20.736], [4.515, 4.956, 14.691], [2.438, 7.429, 22.5], [0.895, 8.247, 16.54], [0.679, 4.945, 20.739], [7.679, 3.468, 22.122], [0.449, 11.04, 16.842], [4.164, 4.288, 17.396], [9.429, 7.428, 22.507], [4.327, 7.273, 18.239], [0.713, 1.989, 18.29], [3.839, 4.994, 12.852], [8.147, 6.657, 16.585], [2.452, 6.476, 18.674], [2.433, 4.621, 22.548], [7.684, 2.216, 20.536], [5.683, 10.428, 17.116], [4.188, 7.47, 20.542], [0.672, 2.219, 20.541], [2.496, 11.155, 15.025], [5.932, 6.059, 21.024], [0.677, 10.19, 20.742], [7.683, 7.468, 20.545], [2.051, 2.741, 16.537], [4.178, 10.19, 20.735], [9.428, 4.619, 22.556], [7.817, 7.371, 18.366], [2.242, 4.686, 17.298], [4.181, 8.721, 22.128], [1.098, 6.695, 15.16], [0.68, 8.724, 22.135], [9.43, 6.06, 21.032], [2.528, 1.053, 18.883], [5.931, 2.176, 22.488], [7.68, 8.72, 22.132], [4.179, 2.215, 20.536], [9.455, 0.926, 18.942], [7.682, 10.188, 20.738], [5.931, 7.426, 22.501], [0.999, 9.894, 15.111], [0.678, 3.472, 22.126], [7.227, 9.053, 17.3], [5.931, 0.804, 21.019], [0.682, 7.471, 20.55], [9.428, 9.872, 22.56], [2.428, 0.808, 21.025], [5.927, 4.618, 22.548], [9.101, 10.242, 17.21], [3.917, 2.954, 14.565], [9.41, 6.193, 18.952], [7.537, 1.054, 16.876], [2.428, 2.18, 22.492], [9.428, 0.808, 21.026], [7.782, 2.37, 18.44], [2.433, 6.061, 21.026], [5.17, 9.448, 15.313], [9.426, 2.177, 22.499], [2.119, 3.542, 18.903], [5.812, 1.224, 18.845], [2.922, 0.868, 12.32], [2.599, 5.443, 15.402], [6.419, 5.049, 14.851], [9.654, 3.609, 10.422], [2.633, 6.023, 11.218], [3.928, 2.819, 11.974], [1.085, 6.195, 12.896], [7.723, 8.131, 14.849], [8.323, 4.481, 15.991], [9.612, 3.121, 17.687]]}, "notes_on_the_results": {"known_limit": "Where our DFT code holds a lanthanide's 4f shell in the core, it uses pslibrary's PAW files with an added f projector. That projector was set by agreement with VASP, so a repeat in VASP isn't wholly independent. "}, "run_times": ["melt and quench of 2 cells with the learned potential PET-MAD, 64 runs (154 atoms): 2,975 to 7,373 s each on 4 vCPUs (AMD EPYC, Intel Xeon).", "r²SCAN relaxation in our DFT code, 128 runs (154 atoms): 126 to 710 s each on 16 vCPUs (AMD EPYC, Intel Xeon).", "HSE06 single point in our DFT code, 4 runs (154 atoms): 412 to 942 s each on 16 vCPUs (AMD EPYC, Intel Xeon)."]}